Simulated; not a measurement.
{"subject": "Segregation of P to the coincidence interface of Ru(0001) with Si-terminated 3C-SiC(111)", "series": ["Guests at the coincidence interface of Ru(0001) with Si-terminated 3C-SiC(111), in which the guest changes", "P at the interfaces of Ru (hcp), in which the other material or the faces that meet changes"], "method": "Plane-wave PAW r²SCAN, at a cutoff of 450 eV, with no spin–orbit coupling, zero-point energy or entropy. The periodic cell has 156 sites and one guest for every 0.76 nm² of the interface, 9.4 Å from its images. Its size is fixed, and its second interface, whose atoms are held, is 14.8 Å away across the Ru. The learned potential PET-MAD proposed forms at the interface from 48 starts. r²SCAN relaxed 6 of those forms, mostly the likeliest to be lowest. The perfect crystal, in a cell of 96 sites, was searched likewise. The starts had the guest both on sites and in holes, and an atom that it replaces goes to the perfect crystal. A guest beside a vacancy wasn't tried, and a large one may lie lower there. Nor was it tried on the sites of the SiC or inside that, where it may lie lower. Relaxations ran to 0.015 eV/Å, looser than the program's default, on 6 k-points with a Gaussian smearing of 0.25 eV. Each energy is a single point on 31 k-points, at a smearing of 0.15 eV, with a search for lower electronic states, extrapolated to no smearing. In those the program solves a few k-points and interpolates to the rest, which isn't its default, and the search's trials take a coarser mesh. The other cells' meshes are about as dense. The other methods are such single points on r²SCAN's lowest structures, scaled to their own volume of Ru: PBEsol (390 eV, lengths × 0.9954) and RPBE (390 eV, lengths × 1.0116). Neighbours are an element's atoms up to 1.25 times as far as its nearest. A segregation energy is a form's energy less that of the guest's lowest form in the perfect crystal, so a negative one means that the interface binds it. Whether the guest would dissolve or precipitate isn't tested.", "known_errors": "In our tests on 6 cases at interfaces, twice the area moved the lowest segregation energy by 0.04 eV on average (8% of the mean size, and at most 0.11 eV), and the change in the work of separation by 0.07 eV on average (8% of the mean size, and at most 0.18 eV). Harder searches on other potentials found a form over 0.05 eV lower, in the bulk or at the interface, in none of 20 random cases, and on the faces in 4 of 20. None of those tests had a compound wire or SiO2. ", "lab_check": "Too few measurements could be compared to pass or fail our segregation energies at interfaces. Against the only one, a loosely measured enthalpy at Al's interface with Al₂O₃, r²SCAN bound the guest too weakly, by 57% of the measured size.", "clean_interface": {"method": "r²SCAN", "surface_cells_of_wire_and_partner": [4, 3], "angle_between_their_shortest_lattice_vectors_deg": 30.0, "wire_strain_percent": 0, "partner_principal_strains_percent": [1.4, 1.4], "wire_thickness_A": 14.8, "partner_thickness_A": 10.3, "wire_atoms_in_a_full_layer": 12, "wire_atoms_added_at_the_interface": 0, "wires_outer_layers": [{"atoms": 12, "spacing_from_the_partners_first_layer_A": 2.27}], "pairs_across_the_interface": {"Ru-C": {"shortest_A": 2.71}, "Ru-Si": {"shortest_A": 2.44, "within_3.08_A": {"pairs_per_nm2": 23.7, "mean_A": 2.65}}}, "work_of_separation_J_m2": 4.11, "work_of_parting_one_layer_within_the_wire_J_m2": 5.15, "found_by": "learned potentials' searches over translations and the number of the wire's atoms, with the lowest forms relaxed in r²SCAN. The orientation and termination were chosen, and the interface was kept sharp."}, "in_the_perfect_crystal": [{"form": "in place of Ru", "r²SCAN": {"site_without_the_guest": {"neighbours": "12 Ru at a mean 2.67 Å", "Voronoi_volume_A3": 13.5}, "guest_to_neighbours_A": {"Ru": [2.63, 2.63, 2.63, 2.63, 2.64, 2.64, 2.71, 2.71, 2.72, 2.72, 2.73, 2.73]}, "guest_Voronoi_volume_A3": 13.5, "largest_move_of_the_host_A": 0.02, "guest_Bader_charge_e": -0.37, "guest_Hirshfeld_moment_muB": 0.0}, "PBEsol": {"guest_Hirshfeld_moment_muB": 0.0}, "RPBE": {"guest_Hirshfeld_moment_muB": 0.0}}], "at_the_interface": [{"form": "in place of Ru, 1.0 Å from the plane (the roomiest site)", "such_places_per_nm2": 3.95, "r²SCAN": {"site_without_the_guest": {"neighbours": "9 Ru at a mean 2.70 Å, 1 C at a mean 2.71 Å and 3 Si at a mean 2.86 Å", "Voronoi_volume_A3": 14.3}, "guest_off_that_site_A": 0.39, "guest_to_neighbours_A": {"Ru": [2.47, 2.47, 2.47, 2.48, 2.49, 2.49, 2.82, 2.82, 2.82], "C": [3.18], "Si": [3.2, 3.2, 3.2]}, "guest_Voronoi_volume_A3": 13.9, "largest_move_of_the_host_A": 0.22, "guest_Bader_charge_e": -0.27, "guest_Hirshfeld_moment_muB": 0.0, "segregation_energy_eV": -1.01}, "PBEsol": {"guest_Hirshfeld_moment_muB": 0.0}, "RPBE": {"guest_Hirshfeld_moment_muB": 0.0}}, {"form": "in place of Ru, 1.2 Å from the plane", "such_places_per_nm2": 11.84, "r²SCAN": {"site_without_the_guest": {"neighbours": "1 Si at a mean 2.44 Å and 9 Ru at a mean 2.67 Å", "Voronoi_volume_A3": 14.2}, "guest_to_neighbours_A": {"Ru": [2.41, 2.42, 2.45, 2.47, 2.57, 2.75, 2.75, 2.79, 2.87], "Si": [2.8, 3.47]}, "guest_Voronoi_volume_A3": 14.1, "largest_move_of_the_host_A": 0.48, "guest_Bader_charge_e": -0.35, "guest_Hirshfeld_moment_muB": 0.0, "segregation_energy_eV": -0.89}}, {"form": "in place of Ru, 3.2 Å from the plane (the tightest site)", "such_places_per_nm2": 3.95, "r²SCAN": {"site_without_the_guest": {"neighbours": "12 Ru at a mean 2.66 Å", "Voronoi_volume_A3": 13.2}, "guest_to_neighbours_A": {"Ru": [2.52, 2.52, 2.52, 2.63, 2.63, 2.63, 2.7, 2.7, 2.71, 2.72, 2.73, 2.73]}, "guest_Voronoi_volume_A3": 13.0, "largest_move_of_the_host_A": 0.08, "guest_Bader_charge_e": -0.35, "guest_Hirshfeld_moment_muB": 0.0, "segregation_energy_eV": -0.06}}, {"form": "in place of Ru, 3.2 Å from the plane", "such_places_per_nm2": 11.84, "r²SCAN": {"site_without_the_guest": {"neighbours": "12 Ru at a mean 2.66 Å", "Voronoi_volume_A3": 13.4}, "guest_to_neighbours_A": {"Ru": [2.48, 2.5, 2.53, 2.54, 2.59, 2.6, 2.71, 2.72, 2.73, 2.8, 2.81]}, "guest_Voronoi_volume_A3": 13.3, "largest_move_of_the_host_A": 0.36, "guest_Bader_charge_e": -0.33, "guest_Hirshfeld_moment_muB": 0.0, "segregation_energy_eV": 0.0}}, {"form": "interstitial, 1.9 Å from the plane", "such_places_per_nm2": 11.84, "r²SCAN": {"nearest_site_of_the_clean_cell_A": 1.24, "guest_to_neighbours_A": {"Ru": [2.09, 2.15, 2.16, 2.24, 2.3]}, "guest_Voronoi_volume_A3": 10.9, "largest_move_of_the_host_A": 0.87, "guest_Bader_charge_e": 0.05, "guest_Hirshfeld_moment_muB": 0.0, "segregation_energy_eV": 0.72}}], "lowest_form": {"segregation_energy_eV": {"r²SCAN": -1.01, "PBEsol": -0.74, "RPBE": -0.94}, "agreement": "The methods agree on the sign. In r²SCAN, PBEsol and RPBE the interface binds the guest. They span 0.27 eV, or 27% of the largest."}, "cohesion": {"method": "The cell is parted between its two materials by 13 Å of vacuum, with a dipole correction, and relaxed. The change in the work of separation is the guest's energy on the faces less that in its lowest form at the interface (Rice and Wang's measure), so a positive one strengthens it and a negative one embrittles it. This is ideal brittle parting, with no plasticity, and it matters only as far as the guest gathers there. r²SCAN relaxed 4 of the potential's forms on the faces. The two materials stay joined at the cell's second interface.", "lab_check": "This sort missed its lab check, of the sign of a guest's effect on adhesion. With the guest in the lowest form that counted on either face, r²SCAN (in some cases r²SCAN+rVV10) had the right sign in 12 of 13 cases where it lowers a measured adhesion, and in 6 of 11 where it raises one (3 of 11 before we found values on oxides' faces unsound, and stopped counting them). With the guest kept on the wire's face those were 9 of 13 and 9 of 11. Most of the measurements are loose, and a bare face can be far more reactive than a real one.", "doubts": ["Some of these results are doubtful; see the notes after them."], "with_the_guest_on_the_face_of_the_wire": {"form": "added, 1.6 Å beyond the outermost plane of the face of Ru", "r²SCAN": {"guest_to_neighbours_A": {"Ru": [2.29, 2.29, 2.29]}, "largest_move_of_the_host_A": 0.14, "guest_Bader_charge_e": -0.19, "guest_Hirshfeld_moment_muB": 0.0, "change_in_work_function_eV": 0.12, "segregation_energy_eV": -2.63}, "PBEsol": {"guest_Hirshfeld_moment_muB": 0.0}, "RPBE": {"guest_Hirshfeld_moment_muB": 0.0}, "change_in_work_of_separation_eV_per_guest": {"r²SCAN": -1.62, "PBEsol": -1.65, "RPBE": -1.54}, "at_this_coverage": {"r²SCAN": {"J_m2": -0.34, "percent_of_the_clean_work": -8.3}}, "agreement": "The methods agree on the sign. In r²SCAN, PBEsol and RPBE it lowers the work of separation of the interface. They span 0.11 eV, or 7% of the largest."}, "with_the_guest_on_the_face_of_the_other_material": {"form": "added, 1.7 Å beyond the outermost plane of the face of SiC", "r²SCAN": {"guest_to_neighbours_A": {"Si": [2.38, 2.38, 2.38], "C": [3.05, 3.05, 3.05]}, "largest_move_of_the_host_A": 0.16, "guest_Bader_charge_e": -1.07, "guest_Hirshfeld_moment_muB": 0.04, "change_in_work_function_eV": 0.07, "segregation_energy_eV": -2.36}, "PBEsol": {"guest_Hirshfeld_moment_muB": 0.06}, "RPBE": {"guest_Hirshfeld_moment_muB": 0.05}, "change_in_work_of_separation_eV_per_guest": {"r²SCAN": -1.34, "PBEsol": -1.73, "RPBE": -1.62}, "at_this_coverage": {"r²SCAN": {"J_m2": -0.28, "percent_of_the_clean_work": -6.9}}, "agreement": "The methods agree on the sign. In r²SCAN, PBEsol and RPBE it lowers the work of this parting, which isn't the easiest. They span 0.39 eV, or 23% of the largest."}, "notes_on_the_results": {"doubts": ["In r²SCAN, PBEsol and RPBE, on the faces, the cell without the guest is magnetic, and the guest can change its moments."]}}, "structure": {"about": "The lowest form at the interface, relaxed in r²SCAN, in Å, from the guest outwards. The interface is normal to z.", "cell": [[8.113, 4.684, 0.0], [-8.113, 4.684, 0.0], [0.0, 0.0, 25.065]], "atoms": "P 0.00 0.00 0.00; Ru 2.45 0.01 0.27; Ru -1.22 -2.13 0.27; Ru -1.23 2.12 0.27; Ru 0.01 -1.57 -1.92; Ru -1.37 0.78 -1.92; Ru 1.35 0.80 -1.92; Ru 1.39 -2.44 0.24; Ru -2.81 0.02 0.24; Ru 1.42 2.42 0.24; C 0.00 0.00 3.18; Si -0.92 1.59 2.62; Si 1.84 0.00 2.62; Si -0.92 -1.60 2.62; Ru -2.69 -1.56 -1.83; Ru 2.70 -1.55 -1.83; Ru -0.01 3.12 -1.83; Ru 0.00 0.00 -3.98; Si 1.77 3.08 2.57; Si -3.56 -0.01 2.57; Si 1.78 -3.08 2.57; Ru -1.36 -3.88 -1.80; Ru 4.05 0.77 -1.80; Ru -2.68 3.12 -1.80; C 2.71 1.56 3.27; C 0.00 3.12 3.28; C -2.71 1.56 3.27; C 2.70 -1.57 3.28; C 0.00 -3.13 3.27; C -2.71 -1.56 3.28; Ru -4.07 0.79 -1.83; Ru 4.08 -2.27 0.25; Ru 4.10 2.28 0.25; Ru -1.36 -2.35 -3.96; Ru 2.72 0.00 -3.96; Ru -1.35 2.36 -3.96; Ru 1.37 -2.35 -3.97; Ru -2.72 -0.01 -3.97; Ru 1.35 2.36 -3.97; Si 0.00 0.00 5.09; Si 4.47 -1.61 2.57; Si 4.48 1.61 2.57; Ru -5.41 0.00 0.30; Ru 5.41 0.00 0.38; Ru -5.40 -1.55 -1.83; Si 2.70 1.56 5.13; Si -2.71 1.56 5.13; Si 0.00 3.12 5.14; Si 0.00 -3.13 5.13; Si 2.70 -1.57 5.14; Si -2.71 -1.56 5.14; C 0.90 1.55 5.74; C 0.89 -1.56 5.74; C -1.79 0.00 5.74; Ru 0.00 -4.68 -3.93; Ru 4.06 2.34 -3.93; Ru 4.06 -2.34 -3.93; C 5.41 0.00 3.11; C -5.41 0.00 3.12; Ru 0.00 -1.57 -6.09; Ru 1.36 0.79 -6.10; Ru -1.36 0.79 -6.10; Ru 5.41 0.00 -3.92; Ru -5.41 0.00 -3.94; C -1.81 3.13 5.73; C 3.62 0.00 5.73; C -1.81 -3.14 5.73; Ru 2.71 -1.56 -6.08; Ru -2.71 -1.56 -6.08; Ru 0.00 3.13 -6.08; Ru -6.76 0.77 -1.83; Ru 4.06 0.78 -6.09; Ru -4.06 0.79 -6.09; Si 5.41 0.00 5.07; Si -5.41 0.00 5.08; C -4.51 1.55 5.73; C -4.52 -1.55 5.73; Si 7.27 -0.01 2.57; Si 0.90 1.55 7.62; Si -1.80 0.00 7.62; Si 0.90 -1.56 7.62; Ru 8.04 -0.01 0.25; Ru 0.00 0.00 -8.20; Ru 5.41 -1.56 -6.09; Ru -5.40 -1.56 -6.09; Si 3.62 0.00 7.61; Si -1.81 3.13 7.61; Si -1.81 -3.13 7.61; C -0.91 1.58 8.23; C 1.82 0.00 8.23; C -0.91 -1.58 8.23; Ru -1.35 2.34 -8.23; Ru 2.70 0.00 -8.23; Ru -1.35 -2.34 -8.23; Ru 1.35 -2.34 -8.23; Ru -2.70 0.00 -8.23; Ru 1.35 2.35 -8.23; C 1.79 3.11 8.23; C 1.80 -3.11 8.23; C -3.59 0.00 8.23; Si -4.51 1.55 7.62; Si -4.51 -1.55 7.62; Ru 6.76 0.78 -6.09; Ru -6.76 0.78 -6.09; C -7.20 0.00 5.73; Ru -4.05 -2.34 -8.23; Ru 4.06 -2.34 -8.23; C 4.50 -1.58 8.23; C 4.50 1.58 8.23; Ru 5.41 0.00 -8.21; Ru -5.41 0.00 -8.21; Si 1.79 0.00 10.13; Si -0.89 -1.55 10.13; Si -0.90 1.55 10.13; Ru 0.00 -1.57 -10.35; Ru -1.36 0.78 -10.35; Ru 1.36 0.79 -10.35; Si -7.20 0.00 7.62; C 0.00 0.00 10.60; Si 1.81 3.13 10.13; Si 1.80 -3.13 10.13; Si -3.62 0.00 10.13; Ru -2.70 -1.56 -10.34; Ru 2.70 -1.56 -10.34; Ru 0.00 3.12 -10.34; C 7.23 0.00 8.23; Ru 4.05 0.78 -10.35; Ru -2.70 3.11 -10.35; Ru -1.34 -3.89 -10.35; Ru 2.71 3.11 -10.35; Ru 1.34 -3.90 -10.35; Ru -4.05 0.79 -10.35; Si 4.51 1.55 10.13; Si 4.51 -1.55 10.13; C 0.00 -3.12 10.78; C 2.70 1.56 10.78; C -2.70 1.56 10.78; C 2.70 -1.56 10.81; C 0.00 3.12 10.81; C -2.71 -1.56 10.81; Ru 8.11 0.00 -8.23; C 5.41 0.00 10.60; C -5.41 0.00 10.60; Ru 0.00 0.00 -12.37; Si 7.20 0.00 10.13; Ru 2.70 0.00 -12.43; Ru -1.35 2.34 -12.43; Ru -1.35 -2.34 -12.43; Ru 1.36 2.35 -12.43; Ru 1.35 -2.35 -12.43; Ru -2.71 0.00 -12.43; Ru 4.06 2.34 -12.43; Ru 4.06 -2.34 -12.43; Ru 5.41 0.00 -12.37; Ru -5.41 0.00 -12.37; Ru 8.11 0.00 -12.43"}, "run_times": ["relaxations with the learned potential PET-MAD, which propose the guest's sites, 3 runs (96 to 156 atoms): 162 to 337 s each on 16 vCPUs (AMD EPYC, Intel Xeon).", "r²SCAN relaxation, 14 runs (96 to 157 atoms): 79 to 1,807 s each on 8 vCPUs (AMD EPYC, Intel Xeon).", "r²SCAN single point, with a search for lower electronic states, in the DFT code, 2 runs (96 atoms): 659 to 805 s each on 8 vCPUs (AMD EPYC).", "PBEsol stresses of the perfect crystal, for its lattice, in the DFT code (2 atoms): 13 s on 16 vCPUs (AMD EPYC).", "PBEsol single point, with a search for lower electronic states, in the DFT code, 2 runs (96 atoms): 300 to 377 s each on 8 vCPUs (AMD EPYC).", "RPBE stresses of the perfect crystal, for its lattice, in the DFT code (2 atoms): 13 s on 16 vCPUs (AMD EPYC).", "RPBE single point, with a search for lower electronic states, in the DFT code, 2 runs (96 atoms): 478 to 1,530 s each on 8 vCPUs (AMD EPYC, Intel Xeon).", "r²SCAN single point, with a search for lower electronic states, in the DFT code, 6 runs (156 to 157 atoms): 564 to 1,085 s each on 16 vCPUs (AMD EPYC, Intel Xeon).", "PBEsol single point, with a search for lower electronic states, in the DFT code, 2 runs (156 atoms): 613 to 992 s each on 16 vCPUs (Intel Xeon).", "RPBE single point, with a search for lower electronic states, in the DFT code, 2 runs (156 atoms): 522 to 2,799 s each on 16 vCPUs (AMD EPYC, Intel Xeon).", "r²SCAN relaxation (156 atoms): 30 s on one H200.", "r²SCAN relaxation, 5 runs (156 to 157 atoms): 453 to 1,226 s each on 16 vCPUs (AMD EPYC, Intel Xeon).", "r²SCAN single point, with a search for lower electronic states, in the DFT code (156 atoms): 143 s on one H200.", "r²SCAN single point, with a search for lower electronic states, in the DFT code, 3 runs (156 to 157 atoms): 1,080 to 1,437 s each on 32 vCPUs (Intel Xeon).", "PBEsol single point, with a search for lower electronic states, in the DFT code, 3 runs (156 to 157 atoms): 51 to 69 s each on one H100.", "PBEsol single point, with a search for lower electronic states, in the DFT code (156 atoms): 67 s on one H200.", "RPBE single point, with a search for lower electronic states, in the DFT code, 3 runs (156 to 157 atoms): 56 to 73 s each on one H100.", "RPBE single point, with a search for lower electronic states, in the DFT code (156 atoms): 71 s on one H200."]}